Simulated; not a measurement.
{"material": "amorphous SiO₂/largely crystalline HfO₂ with an oxide layer of 75% Na and 25% Ta", "family": "dipole layers between amorphous silica and largely crystalline hafnia", "design": {"dopant": "Na", "codopant": "Ta", "share": 25}, "added_cations_1e14_per_cm2": {"Na": 5.44, "Ta": 1.81}, "method": "Learned potentials made this structure. NEP89 quenched the two films, and PET-MAD relaxed them, and then, with every mass set to 25 u, melted the middle of the stack at 5000 K, held it at 3200 K for 4.5 ps, cooled it to 1400 K in 9 ps and then to 100 K, and relaxed it. r²SCAN at 500 eV (PAW, Γ point, dipole correction) then relaxed it for up to 12 steps, towards 0.12 eV/Å. Atoms tagged 0 stayed where the potentials put them, and those tagged 2 moved as one body. The undoped stacks' and crystalline oxides' values were calculated beforehand in the DFT code, with the same PAW files. A threshold shift is the vacuum step of a blank, which is the same stack with a layer of HfO₂, less this stack's.", "check_against_measurements": "This method missed its check: for six elements, differences between mean shifts were 0.32 V off, where 0.25 was allowed and predicting no change gives 0.44. That supports a large change's direction, and not its size. The other quantities are unchecked. No measured shift was compared for Na.", "limits": "There is no silicon channel, gate metal or fixed charge, and the layer was put at the interface by hand. The potentials have no explicit long-range electrostatics. PET-MAD's energies favour large dipoles more than r²SCAN's do, so it probably exaggerates differences between layers. The slab's free faces can set its gap. The melt's height is fixed by an assumed volume for each oxide, which the added thickness mostly repeats.", "note": "This is one small glass. Its step scatters from glass to glass by 0.6 to 1.2 V, depending on the layer, so only the mean of many is a prediction. A state's shares are as the DFT code divides it among the atoms, and another division would give other shares.", "zero_of_the_shifts": "The blank only adds HfO₂ to HfO₂, which should shift nothing, yet its vacuum step lies 0.26 ± 0.05 V from that of the stack with no layer, for an unknown cause. So the zero of these shifts is unsure by about that much, and those from the blank were mostly more negative than the measured ones.", "threshold_shift_of_all_cells_V": {"mean": -1.334, "standard_error": 0.088, "cells": 127, "mean_from_the_stack_with_no_layer": -1.066}, "r2SCAN": {"vacuum_step_hafnia_less_silica_eV": -0.043, "slab_gap_eV": 4.28, "highest_filled_state_shares": {"Si": 0.0, "O": 0.94, "Hf": 0.06, "Na": 0.0, "Ta": 0.0}, "lowest_empty_state_shares": {"Si": 0.2, "O": 0.68, "Hf": 0.02, "Na": 0.06, "Ta": 0.04}, "threshold_shift_V": -1.81, "largest_force_left_eV_per_angstrom": 0.118, "dopants": {"Na": {"effective_coordination_number": 4.94, "oxygen_bond_angstrom": 2.449, "share_of_its_oxygens_on_Si": 0.59, "share_of_its_oxygens_on_Hf": 0.62}, "Ta": {"effective_coordination_number": 4.8, "oxygen_bond_angstrom": 1.928, "share_of_its_oxygens_on_Si": 0.4, "share_of_its_oxygens_on_Hf": 0.6}}, "Si_O_Si_bridges": 40, "oxygens_on_one_Si": 16, "O_O_bonds": 0}, "structure_from_the_learned_potentials": {"cell_angstrom": [10.5, 10.5, 28.0], "elements": "Si Si Si O O O O O Si O O O O O O O O O Si O Si O O O Si O O O O O Si O Si O O Si Si O Si Si Si O O O Si O O O Si O O Si O Si Si O O O O O O O O Si O O O Si Si O Si Si Hf O O Hf Hf O Hf O O O O O O Hf O Hf O Hf Hf O O Hf Hf O O O O Hf O O Hf O O O O Hf Hf Hf O Hf O O O O O Hf O O O O O Hf O Hf Hf O Hf O O O Hf O Hf O O O O O Hf O O O O O Na O Na Na O O Na O Ta O Na Na O Ta", "tags": "1010001100100101101101001010101101011000111101100110110100011001010110001221222122211212222212121222111211211122111121211121212211112222212111211111111111111111", "positions_angstrom": [[6.016, 7.169, 11.089], [5.356, 6.507, 5.68], [5.336, 2.089, 8.942], [4.18, 5.397, 5.52], [1.628, 4.806, 5.448], [1.114, 8.47, 7.614], [5.236, 1.205, 10.297], [4.733, 7.503, 12.005], [8.049, 5.33, 5.892], [6.78, 2.412, 8.345], [2.48, 3.506, 15.826], [6.089, 2.103, 5.828], [2.906, 4.525, 7.744], [4.914, 3.364, 11.838], [0.042, 10.028, 5.816], [4.62, 8.783, 14.2], [6.101, 5.529, 10.855], [6.75, 5.894, 5.087], [2.742, 5.622, 8.964], [7.428, 7.55, 11.828], [1.043, 8.726, 6.022], [5.578, 7.898, 9.637], [2.514, 9.02, 5.463], [9.442, 9.755, 8.148], [0.656, 1.753, 9.286], [4.476, 9.098, 7.367], [3.979, 7.131, 17.124], [7.927, 3.803, 6.401], [4.416, 0.872, 12.764], [8.487, 1.21, 6.598], [0.232, 4.624, 10.217], [1.853, 0.86, 10.042], [0.017, 8.71, 8.772], [0.027, 4.708, 11.756], [3.513, 2.834, 5.807], [5.356, 1.774, 11.849], [3.84, 7.613, 13.385], [0.571, 7.324, 5.362], [4.574, 1.642, 6.18], [4.758, 7.742, 8.2], [7.455, 1.917, 13.788], [10.002, 1.092, 10.285], [8.23, 3.51, 18.28], [6.819, 3.645, 16.008], [0.358, 5.767, 5.801], [0.875, 3.304, 9.51], [0.622, 9.108, 10.229], [5.62, 6.753, 7.263], [9.351, 6.058, 8.327], [1.278, 5.803, 9.654], [9.254, 4.909, 9.464], [4.083, 9.208, 5.786], [4.907, 3.594, 9.286], [3.159, 8.549, 16.95], [9.804, 0.37, 7.02], [9.603, 7.43, 9.112], [4.896, 7.964, 5.061], [0.142, 5.61, 7.422], [4.504, 1.344, 7.784], [7.649, 8.846, 14.165], [3.558, 5.326, 10.359], [0.369, 1.413, 7.724], [4.37, 0.25, 5.362], [4.879, 4.455, 10.64], [9.456, 5.36, 5.066], [0.814, 0.051, 12.498], [3.315, 7.041, 8.367], [0.638, 0.091, 10.945], [8.367, 7.666, 13.273], [8.207, 6.273, 7.213], [3.06, 4.377, 6.12], [7.349, 2.369, 6.809], [4.403, 0.134, 14.721], [9.767, 5.402, 22.882], [6.27, 8.209, 22.938], [8.0, 10.234, 18.7], [1.021, 9.36, 22.507], [9.769, 0.152, 22.884], [8.018, 4.109, 22.512], [7.695, 3.522, 13.723], [1.019, 7.89, 21.116], [1.017, 5.365, 20.924], [2.768, 5.402, 22.878], [3.701, 6.217, 14.176], [7.894, 9.081, 16.912], [2.769, 1.526, 21.408], [6.022, 4.233, 19.106], [8.021, 9.359, 22.511], [6.266, 2.959, 22.939], [6.268, 1.523, 21.413], [1.018, 4.11, 22.506], [8.017, 2.638, 21.125], [2.968, 4.152, 18.837], [2.77, 6.776, 21.408], [7.887, 5.418, 18.815], [4.527, 0.115, 20.926], [2.581, 9.229, 18.337], [2.77, 8.212, 22.934], [4.524, 5.366, 20.926], [4.519, 4.11, 22.509], [9.665, 3.676, 15.765], [4.679, 4.695, 16.976], [0.917, 10.407, 18.838], [8.02, 7.889, 21.122], [2.75, 6.611, 19.378], [8.198, 6.179, 13.982], [8.018, 5.362, 20.928], [1.182, 5.408, 18.796], [1.145, 9.318, 14.139], [3.117, 5.406, 15.924], [4.522, 7.89, 21.12], [9.767, 1.524, 21.411], [4.338, 9.722, 16.686], [0.652, 3.553, 18.254], [9.77, 6.221, 19.169], [1.464, 5.96, 16.91], [8.018, 0.113, 20.929], [6.14, 2.917, 17.716], [6.268, 5.4, 22.885], [8.841, 1.199, 14.216], [6.152, 9.407, 18.824], [0.957, 1.198, 17.236], [1.017, 0.115, 20.924], [9.704, 2.428, 17.494], [9.772, 8.211, 22.934], [4.617, 0.125, 18.705], [4.523, 9.36, 22.509], [1.017, 2.639, 21.117], [2.512, 2.615, 17.639], [8.18, 1.034, 17.026], [6.294, 1.378, 19.167], [9.722, 1.268, 19.263], [6.27, 6.773, 21.412], [4.52, 2.64, 21.119], [9.768, 6.774, 21.41], [6.269, 0.15, 22.887], [2.77, 0.152, 22.877], [9.83, 9.256, 18.71], [2.767, 2.962, 22.932], [4.449, 1.765, 17.342], [4.488, 5.643, 18.789], [2.74, 1.213, 19.275], [9.769, 2.961, 22.936], [6.415, 1.004, 14.775], [10.076, 9.693, 15.415], [9.93, 8.039, 13.144], [0.818, 6.93, 11.781], [6.294, 6.668, 19.208], [0.925, 2.258, 14.401], [6.182, 7.778, 17.028], [2.386, 8.175, 12.922], [2.454, 0.313, 14.621], [9.913, 7.643, 17.024], [2.066, 8.41, 15.774], [8.174, 4.693, 15.318], [6.904, 1.635, 12.268], [3.64, 9.93, 11.031], [8.243, 4.724, 11.879], [8.048, 5.941, 16.813], [8.292, 10.158, 15.419]]}, "structure_after_r2SCAN": {"cell_angstrom": [10.5, 10.5, 28.0], "elements": "Si Si Si O O O O O Si O O O O O O O O O Si O Si O O O Si O O O O O Si O Si O O Si Si O Si Si Si O O O Si O O O Si O O Si O Si Si O O O O O O O O Si O O O Si Si O Si Si Hf O O Hf Hf O Hf O O O O O O Hf O Hf O Hf Hf O O Hf Hf O O O O Hf O O Hf O O O O Hf Hf Hf O Hf O O O O O Hf O O O O O Hf O Hf Hf O Hf O O O Hf O Hf O O O O O Hf O O O O O Na O Na Na O O Na O Ta O Na Na O Ta", "tags": "1010001100100101101101001010101101011000111101100110110100011001010110001221222122211212222212121222111211211122111121211121212211112222212111211111111111111111", "positions_angstrom": [[5.947, 7.268, 11.079], [5.356, 6.507, 5.68], [5.32, 2.126, 8.939], [4.18, 5.397, 5.52], [1.628, 4.806, 5.448], [1.114, 8.47, 7.614], [5.12, 1.25, 10.277], [4.691, 7.657, 12.006], [8.049, 5.33, 5.892], [6.78, 2.412, 8.345], [2.087, 3.777, 15.628], [6.089, 2.103, 5.828], [2.906, 4.525, 7.744], [4.818, 3.42, 11.826], [0.042, 10.028, 5.816], [4.455, 8.995, 14.197], [6.03, 5.62, 10.884], [6.75, 5.894, 5.087], [2.721, 5.635, 8.956], [7.391, 7.703, 11.682], [1.043, 8.726, 6.022], [5.551, 7.942, 9.612], [2.514, 9.02, 5.463], [9.442, 9.755, 8.148], [0.613, 1.804, 9.271], [4.476, 9.098, 7.367], [3.637, 7.323, 17.023], [7.927, 3.803, 6.401], [4.242, 0.974, 12.726], [8.487, 1.21, 6.598], [0.228, 4.654, 10.214], [1.767, 0.912, 10.063], [0.017, 8.71, 8.772], [0.034, 4.722, 11.756], [3.513, 2.834, 5.807], [5.23, 1.824, 11.822], [3.706, 7.852, 13.322], [0.571, 7.324, 5.362], [4.574, 1.642, 6.18], [4.758, 7.742, 8.2], [7.292, 2.078, 13.699], [9.903, 1.167, 10.197], [7.786, 3.783, 18.041], [6.413, 3.842, 15.738], [0.358, 5.767, 5.801], [0.859, 3.352, 9.473], [0.564, 9.166, 10.228], [5.62, 6.753, 7.263], [9.351, 6.058, 8.327], [1.255, 5.839, 9.639], [9.24, 4.922, 9.47], [4.083, 9.208, 5.786], [4.959, 3.658, 9.273], [2.82, 8.741, 16.853], [9.804, 0.37, 7.02], [9.605, 7.43, 9.101], [4.896, 7.964, 5.061], [0.142, 5.61, 7.422], [4.504, 1.344, 7.784], [7.522, 9.025, 13.979], [3.51, 5.33, 10.351], [0.369, 1.413, 7.724], [4.37, 0.25, 5.362], [4.854, 4.506, 10.64], [9.456, 5.36, 5.066], [0.557, 0.232, 12.464], [3.315, 7.041, 8.367], [0.498, 0.163, 10.913], [8.257, 7.83, 13.142], [8.207, 6.273, 7.213], [3.06, 4.377, 6.12], [7.349, 2.369, 6.809], [4.172, 0.364, 14.721], [9.355, 5.727, 22.698], [5.858, 8.534, 22.753], [7.658, 10.513, 18.554], [0.609, 9.685, 22.322], [9.357, 0.477, 22.699], [7.606, 4.434, 22.327], [7.493, 3.681, 13.555], [0.607, 8.215, 20.932], [0.605, 5.691, 20.74], [2.356, 5.727, 22.694], [3.439, 6.437, 14.05], [7.562, 9.297, 16.774], [2.357, 1.852, 21.224], [5.628, 4.518, 18.949], [7.609, 9.684, 22.327], [5.854, 3.284, 22.754], [5.856, 1.848, 21.229], [0.606, 4.435, 22.322], [7.604, 2.964, 20.94], [2.567, 4.427, 18.632], [2.358, 7.101, 21.224], [7.47, 5.682, 18.638], [4.115, 0.44, 20.741], [2.1, 9.452, 18.137], [2.358, 8.537, 22.749], [4.112, 5.692, 20.742], [4.107, 4.435, 22.324], [9.328, 3.949, 15.632], [4.296, 4.882, 16.819], [0.532, 10.7, 18.666], [7.608, 8.214, 20.938], [2.339, 6.889, 19.199], [8.012, 6.346, 13.812], [7.606, 5.688, 20.744], [0.778, 5.677, 18.62], [0.938, 9.475, 14.051], [2.734, 5.657, 15.767], [4.109, 8.216, 20.936], [9.355, 1.849, 21.227], [4.018, 9.886, 16.632], [0.265, 3.812, 18.099], [9.359, 6.492, 18.967], [1.073, 6.208, 16.732], [7.606, 0.439, 20.744], [5.659, 3.268, 17.477], [5.856, 5.725, 22.701], [8.687, 1.398, 14.15], [5.806, 9.725, 18.708], [0.56, 1.476, 17.049], [0.605, 0.44, 20.74], [9.307, 2.706, 17.334], [9.36, 8.537, 22.75], [4.274, 0.435, 18.548], [4.11, 9.685, 22.325], [0.605, 2.964, 20.933], [2.103, 2.879, 17.434], [7.936, 1.217, 16.856], [5.851, 1.723, 18.947], [9.323, 1.565, 19.097], [5.858, 7.099, 21.228], [4.107, 2.966, 20.934], [9.356, 7.1, 21.226], [5.857, 0.475, 22.703], [2.358, 0.478, 22.692], [9.456, 9.536, 18.592], [2.355, 3.287, 22.748], [4.046, 1.974, 17.036], [4.09, 5.906, 18.636], [2.362, 1.496, 19.07], [9.357, 3.287, 22.751], [6.241, 1.164, 14.675], [9.857, 9.81, 15.327], [9.838, 8.146, 13.049], [0.847, 6.91, 11.892], [5.897, 6.958, 19.025], [0.586, 2.461, 14.187], [5.81, 8.063, 16.892], [2.304, 8.464, 12.76], [2.231, 0.486, 14.554], [9.512, 7.865, 16.92], [1.854, 8.514, 15.586], [7.823, 4.906, 15.164], [6.787, 1.673, 12.191], [3.459, 10.004, 11.093], [8.217, 4.865, 11.805], [7.611, 6.18, 16.619], [8.078, 10.324, 15.298]]}, "run_times": ["melt and quench of 2 cells with the learned potential PET-MAD, 64 runs (160 atoms): 1,994 to 6,026 s each on 4 vCPUs (AMD EPYC, Intel Xeon).", "r²SCAN relaxation, 127 runs (160 atoms): 106 to 1,113 s each on 16 vCPUs (AMD EPYC, Intel Xeon).", "HSE06 single point, 4 runs (160 atoms): 590 to 739 s each on 16 vCPUs (AMD EPYC, Intel Xeon)."]}